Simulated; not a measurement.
{"material": "amorphous SiO₂/largely crystalline HfO₂ with an oxide layer of 50% Ra and 50% Zr, at 10.9×10¹⁴ cations/cm²", "family": "thinner and thicker dipole layers between amorphous silica and largely crystalline hafnia", "design": {"dopant": "Ra", "codopant": "Zr", "share": 50, "cations": 12}, "added_cations_1e14_per_cm2": {"Ra": 5.44, "Zr": 5.44}, "method": "Learned potentials made this structure. NEP89 quenched the two films, and PET-MAD relaxed them, and then, with every mass set to 25 u, melted the middle of the stack at 5000 K, held it at 3200 K for 4.5 ps, cooled it to 1400 K in 9 ps and then to 100 K, and relaxed it. r²SCAN at 500 eV (PAW, Γ point, dipole correction) then relaxed it for up to 12 steps, towards 0.12 eV/Å. Atoms tagged 0 stayed where the potentials put them, and those tagged 2 moved as one body. The undoped stacks' and crystalline oxides' values were calculated beforehand in the DFT code, with the same PAW files. A threshold shift is the vacuum step of a blank, which is the same stack with a layer of HfO₂, less this stack's. The blank's layer has as many cations as this one. What HSE06 adds to the blank is taken from a blank with eight. No cell was tested for whether bonds still join the silica to the hafnia.", "check_against_measurements": "At this dose the method failed its check. With La, Al and Y, mean shifts from the blank were 0.37 V off, where predicting no shift gives 0.29, though the three came out in the measured order. From the stack with no layer, which wasn't the check's zero, they were 0.20 V off. The measured values were interpolated or scaled from other doses, and the other elements and quantities are unchecked at this one. No measured shift was compared for Ra. No measured shift was compared for Zr.", "limits": "There is no silicon channel, gate metal or fixed charge, and the layer was put at the interface by hand. The potentials have no explicit long-range electrostatics. PET-MAD's energies favour large dipoles more than r²SCAN's do, so it probably exaggerates differences between layers. The slab's free faces can set its gap. The melt's height is fixed by an assumed volume for each oxide, which the added thickness mostly repeats.", "note": "This is one small glass. Its step scatters from glass to glass by 0.6 to 1.2 V, depending on the layer, so only the mean of many is a prediction. A state's shares are as the DFT code divides it among the atoms, and another division would give other shares.", "zero_of_the_shifts": "The blank only adds HfO₂ to HfO₂, which should shift nothing, yet its vacuum step lies 0.41 ± 0.05 V from that of the stack with no layer, for an unknown cause. So the zero of these shifts is unsure by about that much, and those from the blank were mostly more negative than the measured ones.", "threshold_shift_of_all_cells_V": {"mean": -0.946, "standard_error": 0.072, "cells": 127, "mean_from_the_stack_with_no_layer": -0.534}, "r2SCAN": {"vacuum_step_hafnia_less_silica_eV": -0.448, "slab_gap_eV": 4.192, "highest_filled_state_shares": {"Si": 0.0, "O": 0.96, "Hf": 0.04, "Ra": 0.0, "Zr": 0.0}, "lowest_empty_state_shares": {"Si": 0.04, "O": 0.34, "Hf": 0.0, "Ra": 0.01, "Zr": 0.61}, "threshold_shift_V": -1.006, "largest_force_left_eV_per_angstrom": 0.1, "dopants": {"Ra": {"effective_coordination_number": 6.88, "oxygen_bond_angstrom": 2.85, "share_of_its_oxygens_on_Si": 0.29, "share_of_its_oxygens_on_Hf": 0.59}, "Zr": {"effective_coordination_number": 5.22, "oxygen_bond_angstrom": 2.076, "share_of_its_oxygens_on_Si": 0.58, "share_of_its_oxygens_on_Hf": 0.21}}, "Si_O_Si_bridges": 41, "oxygens_on_one_Si": 14, "O_O_bonds": 0}, "structure_from_the_learned_potentials": {"cell_angstrom": [10.5, 10.5, 31.0], "elements": "Si O Si O O O O O O Si O O Si O O O Si O O O Si O O O Si O O O O O Si O Si Si Si Si Si Si O O O O O Si Si O O O Si O O Si O Si Si O O Si O Si O O O O Si O O O O O Si O O O O Hf O O O O Hf O O Hf O Hf Hf O O O O O Hf O Hf O Hf O Hf Hf Hf O Hf O Hf O Hf O Hf O O Hf O O Hf O Hf O O O O O O Hf Hf Hf Hf O O O O Hf O O O O O O O O O Hf O O O Ra O Ra Ra O Zr O O O O Zr Zr Ra Zr O O O O O Ra Zr Zr O Ra O O O O O", "tags": "110101100111101110000000111110101111000111001001001010011001101110010001122221121222121211112112111212122211222112112211121112211222222211112212111111111111111111111111111111", "positions_angstrom": [[10.488, 4.926, 12.164], [9.026, 4.247, 11.881], [9.562, 9.841, 6.468], [0.458, 6.09, 11.113], [8.583, 8.67, 5.86], [1.27, 8.393, 12.398], [0.482, 1.078, 11.534], [3.155, 3.699, 8.023], [9.185, 4.072, 5.763], [5.413, 5.138, 10.305], [3.458, 10.386, 9.933], [2.859, 6.549, 12.233], [6.468, 7.854, 9.494], [2.905, 9.26, 7.755], [1.759, 8.853, 17.658], [5.731, 3.658, 9.706], [3.376, 8.909, 9.245], [1.441, 1.63, 7.458], [7.373, 2.01, 5.942], [2.531, 6.176, 7.473], [7.741, 3.559, 6.394], [5.068, 5.57, 7.753], [2.299, 7.861, 5.532], [6.284, 1.317, 8.214], [9.96, 0.546, 12.683], [1.203, 2.902, 9.725], [7.176, 8.646, 10.735], [4.18, 4.403, 13.89], [5.197, 1.398, 11.542], [8.574, 0.166, 7.485], [3.807, 0.62, 11.298], [7.752, 3.458, 8.05], [6.064, 10.335, 14.371], [6.849, 2.63, 9.118], [5.299, 5.507, 13.439], [8.07, 2.879, 11.944], [7.122, 0.737, 6.958], [2.515, 6.272, 5.855], [0.587, 4.054, 7.478], [0.222, 0.298, 14.111], [6.471, 5.482, 14.589], [3.848, 5.444, 9.89], [2.121, 0.061, 5.554], [1.067, 1.28, 5.89], [7.639, 9.021, 12.249], [4.037, 5.784, 5.378], [10.129, 0.573, 5.555], [2.305, 7.916, 9.997], [3.575, 5.255, 8.307], [0.416, 9.106, 6.98], [6.464, 6.284, 9.89], [7.108, 8.424, 6.559], [9.116, 9.748, 12.218], [5.492, 5.781, 6.192], [1.964, 9.177, 6.429], [4.907, 8.322, 9.3], [5.519, 5.083, 11.907], [1.657, 3.068, 8.195], [7.347, 8.009, 8.118], [1.375, 2.379, 11.215], [0.567, 3.063, 15.233], [6.373, 9.893, 6.399], [1.072, 3.66, 12.184], [2.911, 2.005, 11.516], [1.661, 7.212, 11.351], [0.985, 2.749, 5.18], [1.237, 5.369, 5.307], [7.778, 2.316, 10.446], [6.233, 7.219, 5.926], [6.572, 4.59, 5.866], [0.334, 4.105, 5.878], [7.697, 7.823, 13.338], [3.982, 9.78, 21.582], [2.421, 8.127, 23.999], [0.658, 3.194, 25.814], [4.17, 7.014, 24.286], [5.915, 5.607, 23.8], [0.532, 1.487, 22.159], [4.06, 1.745, 22.136], [7.674, 0.387, 25.751], [5.76, 0.588, 21.668], [4.166, 3.198, 25.812], [0.664, 0.385, 25.757], [4.163, 1.763, 24.288], [0.759, 6.729, 22.192], [0.67, 7.011, 24.292], [2.61, 5.821, 21.557], [7.661, 3.197, 25.81], [0.107, 4.121, 21.396], [2.611, 4.503, 20.028], [2.526, 1.532, 20.102], [9.367, 8.709, 18.732], [9.412, 4.346, 25.387], [6.351, 9.551, 20.58], [6.006, 5.616, 21.489], [2.408, 0.35, 23.802], [9.38, 2.59, 21.607], [5.84, 1.832, 20.116], [9.499, 5.739, 21.649], [2.411, 4.346, 25.387], [2.242, 0.366, 21.674], [5.913, 2.878, 23.992], [2.968, 0.942, 18.198], [4.162, 5.638, 25.754], [0.659, 1.76, 24.285], [4.176, 8.446, 25.814], [0.873, 8.164, 19.246], [2.672, 7.276, 19.977], [5.914, 4.348, 25.381], [7.669, 8.446, 25.812], [5.92, 8.13, 23.991], [4.529, 8.345, 20.269], [7.917, 4.266, 21.329], [9.412, 5.606, 23.807], [4.063, 3.084, 20.429], [8.984, 2.152, 19.755], [9.422, 9.599, 25.383], [9.423, 8.128, 23.999], [5.65, 4.346, 19.812], [2.365, 8.178, 15.037], [3.24, 0.321, 16.215], [0.674, 8.443, 25.82], [5.88, 6.929, 19.958], [7.33, 3.276, 19.269], [8.822, 6.779, 18.115], [7.665, 1.762, 24.281], [5.922, 9.596, 25.382], [7.739, 6.825, 22.126], [4.165, 9.656, 18.581], [5.917, 0.354, 23.8], [7.66, 5.639, 25.759], [7.669, 7.014, 24.287], [4.166, 0.387, 25.756], [2.411, 2.874, 24.002], [9.418, 0.353, 23.796], [2.406, 5.602, 23.804], [7.14, 2.49, 17.488], [1.084, 9.554, 20.648], [4.277, 6.998, 22.044], [10.435, 6.412, 17.197], [0.664, 5.635, 25.764], [2.421, 9.596, 25.388], [7.669, 1.436, 22.172], [9.412, 2.881, 23.994], [4.266, 4.501, 21.907], [4.76, 4.99, 17.283], [3.534, 10.156, 12.549], [8.299, 3.524, 15.367], [0.722, 4.039, 18.288], [6.58, 10.104, 12.851], [6.427, 7.633, 15.077], [5.629, 1.364, 14.623], [0.237, 5.427, 13.694], [1.247, 1.498, 17.335], [10.054, 6.547, 19.893], [3.239, 8.315, 13.288], [4.817, 2.47, 13.189], [7.026, 10.425, 17.954], [1.55, 1.296, 15.336], [7.821, 7.197, 16.43], [6.804, 3.125, 12.921], [7.182, 9.736, 15.386], [8.93, 1.81, 12.859], [4.898, 7.056, 13.613], [8.897, 9.388, 21.486], [3.493, 8.834, 16.573], [1.979, 4.31, 14.442], [5.033, 7.538, 16.65], [10.211, 7.87, 14.862], [2.41, 4.992, 16.136], [2.881, 2.354, 14.258], [8.178, 4.887, 18.409], [3.931, 2.608, 18.262], [4.86, 9.261, 14.704]]}, "structure_after_r2SCAN": {"cell_angstrom": [10.5, 10.5, 31.0], "elements": "Si O Si O O O O O O Si O O Si O O O Si O O O Si O O O Si O O O O O Si O Si Si Si Si Si Si O O O O O Si Si O O O Si O O Si O Si Si O O Si O Si O O O O Si O O O O O Si O O O O Hf O O O O Hf O O Hf O Hf Hf O O O O O Hf O Hf O Hf O Hf Hf Hf O Hf O Hf O Hf O Hf O O Hf O O Hf O Hf O O O O O O Hf Hf Hf Hf O O O O Hf O O O O O O O O O Hf O O O Ra O Ra Ra O Zr O O O O Zr Zr Ra Zr O O O O O Ra Zr Zr O Ra O O O O O", "tags": "110101100111101110000000111110101111000111001001001010011001101110010001122221121222121211112112111212122211222112112211121112211222222211112212111111111111111111111111111111", "positions_angstrom": [[10.49, 4.906, 12.141], [9.036, 4.23, 11.831], [9.562, 9.841, 6.468], [0.472, 6.07, 11.089], [8.583, 8.67, 5.86], [1.341, 8.36, 12.385], [0.492, 1.053, 11.469], [3.155, 3.699, 8.023], [9.185, 4.072, 5.763], [5.426, 5.112, 10.28], [3.499, 10.34, 9.942], [2.856, 6.452, 12.263], [6.477, 7.829, 9.494], [2.905, 9.26, 7.755], [1.96, 9.092, 17.641], [5.715, 3.636, 9.661], [3.395, 8.879, 9.246], [1.441, 1.63, 7.458], [7.373, 2.01, 5.942], [2.531, 6.176, 7.473], [7.741, 3.559, 6.394], [5.068, 5.57, 7.753], [2.299, 7.861, 5.532], [6.284, 1.317, 8.214], [9.986, 0.527, 12.637], [1.172, 2.916, 9.701], [7.18, 8.62, 10.722], [4.244, 4.396, 13.88], [5.207, 1.358, 11.559], [8.574, 0.166, 7.485], [3.808, 0.596, 11.313], [7.752, 3.458, 8.05], [6.161, 10.271, 14.388], [6.854, 2.619, 9.12], [5.345, 5.491, 13.39], [8.094, 2.859, 11.936], [7.122, 0.737, 6.958], [2.515, 6.272, 5.855], [0.587, 4.054, 7.478], [0.26, 0.25, 14.041], [6.512, 5.443, 14.53], [3.858, 5.438, 9.882], [2.121, 0.061, 5.554], [1.067, 1.28, 5.89], [7.699, 8.981, 12.229], [4.037, 5.784, 5.378], [10.129, 0.573, 5.555], [2.355, 7.862, 9.996], [3.575, 5.255, 8.307], [0.416, 9.106, 6.98], [6.48, 6.253, 9.854], [7.108, 8.424, 6.559], [9.163, 9.726, 12.146], [5.492, 5.781, 6.192], [1.964, 9.177, 6.429], [4.92, 8.283, 9.255], [5.561, 5.039, 11.864], [1.657, 3.068, 8.195], [7.347, 8.009, 8.118], [1.38, 2.36, 11.179], [0.647, 2.999, 15.131], [6.373, 9.893, 6.399], [1.076, 3.639, 12.139], [2.914, 1.982, 11.423], [1.698, 7.159, 11.359], [0.985, 2.749, 5.18], [1.237, 5.369, 5.307], [7.782, 2.298, 10.432], [6.233, 7.219, 5.926], [6.572, 4.59, 5.866], [0.334, 4.105, 5.878], [7.809, 7.767, 13.279], [4.048, 9.712, 21.418], [2.495, 8.004, 23.88], [0.732, 3.07, 25.695], [4.244, 6.89, 24.167], [5.989, 5.483, 23.681], [0.598, 1.421, 22.036], [4.141, 1.67, 22.015], [7.748, 0.263, 25.632], [5.841, 0.534, 21.535], [4.24, 3.074, 25.694], [0.738, 0.261, 25.638], [4.237, 1.639, 24.169], [0.851, 6.554, 22.087], [0.744, 6.887, 24.174], [2.705, 5.771, 21.407], [7.735, 3.073, 25.691], [0.069, 4.032, 21.075], [2.667, 4.432, 19.932], [2.581, 1.438, 19.989], [9.412, 8.789, 18.535], [9.486, 4.223, 25.268], [6.435, 9.482, 20.473], [6.082, 5.522, 21.365], [2.482, 0.227, 23.684], [9.425, 2.469, 21.449], [5.926, 1.779, 19.99], [9.534, 5.649, 21.547], [2.485, 4.222, 25.269], [2.294, 0.259, 21.544], [5.987, 2.754, 23.874], [2.987, 0.797, 18.1], [4.236, 5.514, 25.635], [0.733, 1.636, 24.166], [4.25, 8.322, 25.695], [0.985, 8.118, 19.019], [2.742, 7.245, 19.835], [5.988, 4.224, 25.263], [7.743, 8.323, 25.693], [5.994, 8.007, 23.872], [4.669, 8.288, 20.134], [7.929, 4.173, 21.234], [9.486, 5.483, 23.688], [4.128, 3.004, 20.279], [8.964, 2.013, 19.611], [9.496, 9.475, 25.264], [9.497, 8.004, 23.88], [5.708, 4.298, 19.632], [2.486, 8.093, 15.032], [3.349, 0.299, 16.094], [0.748, 8.32, 25.701], [5.999, 6.852, 19.848], [7.428, 3.324, 19.129], [8.948, 6.83, 18.088], [7.739, 1.639, 24.162], [5.996, 9.472, 25.264], [7.772, 6.71, 22.056], [4.38, 9.577, 18.42], [5.991, 0.23, 23.681], [7.734, 5.515, 25.641], [7.743, 6.89, 24.168], [4.24, 0.263, 25.637], [2.485, 2.751, 23.883], [9.492, 0.23, 23.677], [2.48, 5.478, 23.685], [7.114, 2.684, 17.327], [1.156, 9.469, 20.545], [4.373, 6.925, 21.915], [10.778, 6.679, 17.519], [0.738, 5.512, 25.646], [2.495, 9.472, 25.269], [7.73, 1.354, 22.065], [9.486, 2.757, 23.875], [4.352, 4.418, 21.769], [4.843, 4.738, 17.047], [3.513, 10.15, 12.568], [8.45, 3.713, 15.288], [0.814, 3.898, 18.211], [6.657, 10.062, 12.855], [6.574, 7.541, 15.075], [5.728, 1.302, 14.618], [0.213, 5.396, 13.669], [1.287, 1.388, 17.22], [9.883, 6.799, 19.994], [3.31, 8.263, 13.286], [4.894, 2.422, 13.225], [7.252, 10.519, 17.992], [1.635, 1.247, 15.251], [8.097, 6.987, 16.251], [6.841, 3.127, 12.906], [7.268, 9.64, 15.396], [8.963, 1.79, 12.827], [5.012, 7.061, 13.496], [9.03, 9.244, 21.355], [3.697, 8.812, 16.501], [2.025, 4.292, 14.359], [5.172, 7.412, 16.558], [10.302, 7.969, 14.763], [2.407, 4.96, 16.042], [2.973, 2.335, 14.187], [8.51, 4.86, 18.369], [3.903, 2.516, 18.147], [4.94, 9.209, 14.672]]}, "run_times": ["melt and quench of 2 cells with the learned potential PET-MAD, 64 runs (174 atoms): 2,303 to 6,166 s each on 4 vCPUs (AMD EPYC, Intel Xeon).", "r²SCAN relaxation, 127 runs (174 atoms): 258 to 2,136 s each on 16 vCPUs (AMD EPYC, Intel Xeon).", "HSE06 single point, 4 runs (174 atoms): 678 to 1,135 s each on 16 vCPUs (AMD EPYC)."]}